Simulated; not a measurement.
{"formula": "SrBi4Cu3O12", "space_group": "Im-3", "property": "orbital make-up of the electronic states", "method": {"name": "r²SCAN+U (U = 3 eV on Cu), with Löwdin's projections of the states", "program": "our DFT code", "known_error": "In our tests on eleven compounds of Cr to Ni, VASP's U, which acts on other orbitals than our DFT code's, gave the d states 1 to 9 points more of the valence edge, in one made the lowest empty state another band's, and moved the d states' centre up by up to 0.4 eV and the anion's p down by up to 0.6 in the five where those were compared, while another choice of orbitals often changes a share by 10 to 60% of itself."}, "notes": ["Our DFT code projects the states on free atoms' orbitals, made orthogonal by Löwdin's method, and our own script averages over energy, so counts and shares are approximate.", "A shell's centre is the mean energy of the middle 80% of its filled states, over all its element's atoms, and its marks are the means around their 10% and 90% points. Its count includes its share of the bonds, so a formally empty shell has one too.", "What a shell has below the lowest energy that is counted, as in the 2s bands of N, O and F, is left out, so its count can be short.", "Energies are from the Fermi level, and states are counted down to −12 eV, or −17 for Bi 6s. A shell may have gaps between its marks, so its centre is a mean and needn't be a level. Weight in a distant band can pull a mark far out, and the centre too.", "The U lowers the filled states of the shell that it acts on and raises the empty ones, so these figures depend on its size.", "Densities of states are of both spins, and are converged to about 5%, except beside narrow peaks and in dips. Those at the Fermi level are averaged over about 0.1 eV, so beside a steep edge they take in its tail.", "The rest of the states lies in shells that aren't named, such as most elements' outer s, or in no orbital, as between the atoms. Most metals' empty p shells aren't projected on, so their neighbours' counts and shares take in part of that weight.", "The empty d shell of Sr is projected on for the shares, and not for the counts.", "The d shell of Sr is wide enough to take in part of the neighbours' states, so its weight at the Fermi level can be too high.", "These states are calculated without spin–orbit coupling, which would split Bi 6p.", "The remaining notes are on the crystal's structure and ground state.", "r²SCAN+U can choose the wrong magnetic order, or give one to a crystal that really has none."], "caution": "The crystal's structure or ground state is in some doubt; see the notes after the results.", "structure": {"cell": {"a": 8.111}, "sites": [["Sr", "2a", 0, 0, 0], ["Bi", "8c", 0.25, 0.25, 0.25], ["Cu", "6b", 0, 0.5, 0.5], ["O", "24g", 0, 0.1602, 0.3165]], "relaxed_in": "r²SCAN+U (U = 3 eV on Cu)", "starting_structure": "a calculated one from the Alexandria database"}, "values": {"filled_shells": {"Bi 6s": {"electrons_per_atom": 1.4, "centre_eV": -9.15, "lower_mark_eV": -11.2, "upper_mark_eV": -1.1}, "Bi 6p": {"electrons_per_atom": 1.2, "centre_eV": -5.18, "lower_mark_eV": -6.6, "upper_mark_eV": -2.9}, "Cu 3d": {"electrons_per_atom": 9.2, "centre_eV": -4.33, "lower_mark_eV": -6.1, "upper_mark_eV": -2.7}, "O 2p": {"electrons_per_atom": 5.0, "centre_eV": -3.66, "lower_mark_eV": -6.6, "upper_mark_eV": -1.7}}, "states_at_the_fermi_level_per_eV_per_atom": 0.13, "mean_states_per_eV_per_atom_in_ranges_from_the_fermi_level": {"−1.5 to 0 eV": 0.22, "−0.3 to 0 eV": 0.16, "0 to 0.3 eV": 0.17, "0 to 1.5 eV": 0.21}, "shares_at_the_fermi_level_percent": {"O 2p": 58, "Bi 6s": 22, "Cu 3d": 11, "Bi 6p": 4, "the rest": 5}, "states_at_the_fermi_level_per_eV_per_atom_of_its_element": {"Sr 4d": 0.004, "Bi 6s": 0.14, "Bi 6p": 0.024, "Cu 3d": 0.089, "O 2p": 0.12}}, "ground_state": {"method": "r²SCAN+U", "program": "our DFT code", "energy_above_hull_meV_per_atom": 76, "magnetic_order": "antiferromagnetic"}, "notes_on_the_results": {"notes": ["Within 1.5 eV of the Fermi level the density of states, per eV and atom and averaged over about 0.1 eV, is highest (0.60) at −1.40 eV. It stays above half of that from −1.53 to −1.27 eV, which reaches beyond those 1.5 eV. Within 1.5 eV of the Fermi level it is lowest (0.077) at +0.95 eV.", "The remaining notes are on the crystal's structure and ground state.", "The electrons with a U may settle in several states, and this is the lowest that a search found in this cell.", "The crystal comes out as a metal with its U, which suits insulators: a U favours moments, and an order of charges or orbitals that would open a gap can be missed."]}, "run_times": {"this_property": ["Our DFT code, r²SCAN+U single point with density of states, 2 runs (40 atoms, 5×5×5 k-mesh, 8×8×8 k-mesh for the density of states, spin-polarised): 46 to 50 s each on 16 vCPUs (AMD EPYC).", "Of these, the runs added for the analysis of the shells (methods run: r²SCAN+U) used 13 vCPU-minutes.", "Of these, the runs added for the analysis of the Fermi level (methods run: r²SCAN+U) used 12 vCPU-minutes.", "A calculation may also rest on runs that weren't added for it."]}}